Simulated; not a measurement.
{"formula": "SrZn2F7", "space_group": "Cmmm", "property": "magnetic ground state among collinear orders", "method": {"name": "r²SCAN", "program": "dft", "known_error": "On oxides and halides that come out as metals without a U in our tests, it told rightly whether a magnet has a net moment or is an antiferromagnet in 25 of 44, and gave moments to 32 of 38 that have no magnetic order. Its competing phases and elements may have used any of our builds. Put on one zero, their energies agreed within 0.13 meV per atom in nine of ten, but about one magnetic run in fifty ended in another state."}, "notes": ["The moments are spins alone, and a site's is that within a sphere whose radius is about 0.4 of its atom's shortest bond.", "A label such as F3 counts that element's sites, in the structure's order.", "r²SCAN can give a metal moments that are too large, or that the real one lacks, and can choose the wrong order."], "caution": "Some of these results are doubtful; see the notes after them.", "structure": {"cell": {"a": 6.428, "b": 10.079, "c": 7.584}, "sites": [["Sr", "2a", 0, 0, 0], ["Sr", "2d", 0, 0, 0.5], ["Zn", "8n", 0, 0.3119, 0.2524], ["F", "4i", 0, 0.3233, 0], ["F", "4j", 0, 0.2654, 0.5], ["F", "4l", 0, 0.5, 0.3178], ["F", "16r", 0.185, 0.1347, 0.2397]], "relaxed_in": "r²SCAN", "starting_structure": "a calculated one from the Alexandria database"}, "values": {"magnetic_order": "ferromagnetic", "kind_of_order_is_decided_in_this_method": true, "net_moment_μB_per_formula_unit": 1.0, "magnetisation_T": 0.095, "site_moments_μB": {"Zn": 0.15, "F3": 0.17, "F1": 0.09, "F2": 0.09, "F4": 0.1}, "spin_polarisation_at_fermi_level_percent": -100, "whole_band_gap_of_the_insulating_spin_eV": 6.2, "list_of_orders": [{"order": "parallel spins", "energy_meV_per_magnetic_atom": 0}, {"order": "spins opposed in half of the F–F pairs at 3.80 Å", "energy_meV_per_magnetic_atom": 7.6}, {"order": "spins opposed in all of the F–F pairs at 3.80 Å", "energy_meV_per_magnetic_atom": 11.1}, {"order": "no moments", "energy_meV_per_magnetic_atom": 22}]}, "ground_state": {"method": "r²SCAN", "program": "dft", "energy_above_hull_meV_per_atom": 82}, "notes_on_the_results": {"notes": ["By their coarse meshes of k-points, the list's energies can be several meV off.", "The polarisation is averaged over about 0.1 eV, and is negative since it favours the minority spin.", "In a separate calculation of its elastic constants at 0 K, a strain lowered the structure's energy, so it came out mechanically unstable. These values are for it undistorted.", "The crystal's relaxation began in space group Cmmm with 10 atoms in the primitive cell, and didn't keep that symmetry.", "The pairs that F bridges at over 140° are Zn–F–Zn at 3.76 to 3.83 Å (151 to 173°).", "This is the lowest state found from eight collinear starts. The list's distances and energies, per Zn, are from rougher runs with fewer k-points, on the structure to which parallel spins first relaxed. With the two compared states relaxed and with the full k-points, the best other state of short period (spins opposed in all of the pairs at 3.80 Å) lies 29 meV per Zn higher. An order that turns over less often, as with two layers up and two down, or unevenly, as with one spin in four, lies closer to parallel spins, at +10.5 meV per Zn with the full k-points, but isn't counted as the best other state.", "Parallel spins gain 18.6 meV per Zn by a distortion that changes the crystal's symmetry, to which an opposed order led.", "Another order, which lay 11.1 meV per Zn above parallel spins in the rougher runs, has no final run on this state's structure. So their lead may be smaller.", "The ground state's Fermi level lies about 0.4 eV below a gap of about 5.6 eV, with 2 holes between them for every 20 atoms. It is a half-metal, with its gap in the majority spin. The crystal's carriers and moments are those of holes in its anions' p bands. A functional without exact exchange spreads such holes too far, and so can a hybrid on the same symmetric structure. A real crystal would probably trap them, on single anions or in bonds between two, and not be a magnetic metal."]}}